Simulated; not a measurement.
{"formula": "TaCo2Rh", "space_group": "P4/mmm", "property": "plasma frequency and Fermi velocity", "method": {"name": "r²SCAN", "program": "The DFT code and BoltzTraP2 26.3.1", "known_error": "In our tests on 28 metals, its plasma frequencies missed the measured ones by 13% in the median and were mostly too high, most of all in the magnets Fe and FeSn, at 1.7 and 2.6 times the measured."}, "notes": ["BoltzTraP2 interpolated the bands from 356 irreducible k-points. The sums over the Fermi surface are at 300 K, without spin–orbit coupling. The plasma frequency is Drude's, unscreened. All electrons are taken to have one mean free path λ, which isn't calculated. Correlations that make electrons heavier are left out.", "These are the figures of the magnetic order that is given, and can change much with that order.", "The remaining notes are on the crystal's structure and ground state.", "r²SCAN puts the magnetic metals Cr, Fe and Co too low in energy beside many of their compounds, so one that has been made can seem unstable, most of all where that element is among its competing phases.", "r²SCAN can give a metal moments that are too large, or that the real one lacks, and can choose the wrong order."], "values": {"plasma_frequency_eV": 4.04, "rms_fermi_velocity_1e5_m_per_s": 3.4, "resistivity_times_mean_free_path_1e-16_ohm_m2": 12.4, "lowest_plasma_frequency_eV": 3.84, "highest_plasma_frequency_eV": 4.14, "resistivity_times_mean_free_path_along_best_axis_1e-16_ohm_m2": 11.6, "resistivity_times_mean_free_path_along_worst_axis_1e-16_ohm_m2": 14.5, "spin_polarisation_of_current_percent": -44}, "structure": {"cell": {"a": 3.701, "c": 3.782}, "sites": [["Ta", "1a", 0, 0, 0], ["Co", "2e", 0, 0.5, 0.5], ["Rh", "1c", 0.5, 0.5, 0]], "relaxed_in": "r²SCAN", "starting_structure": "a calculated one from the Alexandria database"}, "ground_state": {"method": "r²SCAN", "program": "dft", "energy_above_hull_meV_per_atom": 27, "magnetic_order": "ferromagnetic"}, "notes_on_the_results": {"notes": ["The plasma frequency is 4.14 eV in the ab plane and 3.84 along c, with a root mean square of 4.04.", "The resistivity times λ is 11.6 × 10⁻¹⁶ Ω m² in the ab plane and 14.5 along c, with a harmonic mean of 12.4.", "The mean plasma frequency is 2.14 eV for the majority spin and 3.43 eV for the minority spin, which add in squares. In these sums the two spins have 0.04 and 0.66 states per eV and atom, with root-mean-square velocities of 7.75 and 2.96 × 10⁵ m/s. With one relaxation time, the current's spin polarisation is 44%, in favour of the minority spin."]}, "run_times": {"this_property": ["r²SCAN single point with band energies (4 atoms, 3,888 k-points, bands at 135 k-points, spin-polarised): 30 s on 4 vCPUs (AMD EPYC).", "r²SCAN single point with band energies, 2 runs (4 atoms, 3,888 k-points, spin-polarised): 12 s (bands at 356 k-points) and 14 s (bands at 320 k-points) on 16 vCPUs (AMD EPYC).", "BoltzTraP2, band interpolation and Boltzmann transport, 2 runs (4 atoms, 11 bands): 13 s (135 irreducible k-points) and 14 s (356 irreducible k-points) on 4 vCPUs (Intel Xeon).", "Together these used 11 vCPU-minutes."]}}